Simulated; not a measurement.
{"formula": "KAgYBr5", "space_group": "C2/c", "property": "electric field gradients and quadrupole couplings", "method": {"name": "r²SCAN+rVV10", "program": "dft", "known_error": "In our tests on 74 crystals, 83 quadrupole couplings of various elements lay typically 10% from the measured ones, and within 25% four times in five, though small ones can be far off."}, "notes": ["The gradients are for atoms at rest. Vzz is the tensor's principal value of largest size. A coupling is the size of eQVzz/h, for the isotope's tabulated quadrupole moment Q (Stone, IAEA, INDC(NDS)-0833, 2021). A site's number counts its element's sites in the structure's order.", "The remaining notes are on the crystal's structure and ground state.", "r²SCAN+rVV10 puts Cu's and Ag's filled d levels too high, so such a compound's gap is typically 1 to 2 eV too narrow, and can close."], "caution": "Some of these results are doubtful; see the notes after them.", "structure": {"cell": {"a": 8.807, "b": 12.475, "c": 10.12, "beta": 107.86}, "sites": [["K", "4e", 0, 0.3718, 0.25], ["Ag", "4e", 0, 0.6707, 0.25], ["Y", "4a", 0, 0, 0], ["Br", "4e", 0, 0.0983, 0.25], ["Br", "8f", 0.1342, 0.1913, 0.6163], ["Br", "8f", 0.1892, 0.4296, 0.9728]], "relaxed_in": "r²SCAN+rVV10", "starting_structure": "a calculated one from the Alexandria database"}, "values": {"sites": {"K": {"Vzz_1e21_V_per_m2": -1.79, "asymmetry": 0.58, "isotope": "39K", "quadrupole_coupling_size_MHz": 2.61, "highest_NQR_line_MHz": 1.38}, "Ag": {"Vzz_1e21_V_per_m2": -3.41, "asymmetry": 0.93}, "Y": {"Vzz_1e21_V_per_m2": -3.58, "asymmetry": 0.89}, "Br1": {"Vzz_1e21_V_per_m2": 11.6, "asymmetry": 0.81, "Vzz_axis": "at 26° to its shortest bond (to Y)", "isotope": "79Br", "quadrupole_coupling_size_MHz": 86.3, "highest_NQR_line_MHz": 47.7}, "Br2": {"Vzz_1e21_V_per_m2": 12.7, "asymmetry": 0.38, "Vzz_axis": "at 26° to its shortest bond (to Ag)", "isotope": "79Br", "quadrupole_coupling_size_MHz": 94.4, "highest_NQR_line_MHz": 48.4}, "Br3": {"Vzz_1e21_V_per_m2": 13.9, "asymmetry": 0.75, "Vzz_axis": "at 17° to its shortest bond (to Ag)", "isotope": "79Br", "quadrupole_coupling_size_MHz": 104, "highest_NQR_line_MHz": 56.4}}}, "ground_state": {"method": "r²SCAN+rVV10", "program": "dft", "energy_above_hull_meV_per_atom": 53, "magnetic_order": "none"}, "notes_on_the_results": {"notes": ["By Löwdin's projections, Br1's p orbital along the axis of Vzz holds 1.74 electrons, and the two across it 1.86 each on average; Br2's p orbital along the axis of Vzz holds 1.78 electrons, and the two across it 1.88 each on average; Br3's p orbital along the axis of Vzz holds 1.77 electrons, and the two across it 1.88 each on average. These counts move charge from anions to cations, so they compare only between sites with like neighbours, and to about 0.03 electron. In our tests an imbalance of under 0.2 electron followed the gradient poorly.", "Where the asymmetry is near 1, Vzz's sign and axis say little."]}, "run_times": {"this_property": ["r²SCAN+rVV10 single point with electric field gradients (16 atoms, 84 k-points): 19 s on 16 vCPUs (Intel Xeon).", "r²SCAN+rVV10 single point (16 atoms, 84 k-points): 28 s on 16 vCPUs (Intel Xeon).", "Together these used 13 vCPU-minutes."]}}